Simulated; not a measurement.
{"material": "I-4 Ni₃P(110) on Fm-3m LaTe(100)", "family": "joints between two conductors", "design": {"substrate": "LaTe", "film": "Ni3P", "fit": 1}, "method": "One abrupt interface between two stoichiometric slabs in vacuum, at 0 K, with the film strained to the substrate. Indices are on the axes of each space group's standard setting. Each crystal was relaxed beforehand in r²SCAN+rVV10 in VASP. The learned potential PET-MAD ranked its faces and endings, and with D3 chose the arrangement, and but for magnetic metals and some other magnets set the film's thinning and inner displacements and each slab's far face, which DFT holds as they are. r²SCAN+rVV10 in our DFT code (PAW, 480 eV, dipole correction) relaxed up to 6 Å on each side of the interface, and the same atoms of each slab alone, for up to three pairs of endings. The values are those of the pair with the highest work of separation less the cost of its two cuts, which is the potential's less what the bare slabs gain in DFT.", "check_against_measurements": {"summary": "The works were compared with published values for 30 pairs. The 6 pairs of solid elements, whose values rest on estimated surface energies, were 0.27 J/m² off (root mean square), but the 24 of a metal on a carbide, nitride or boride, mostly measured as liquid drops and then raised by 28% (the median by which the solid metals' calculated surface energies exceed their liquids' measured surface tensions), were 1.3 J/m² too high on average, and their differences hardly beat predicting none (1.15 against 1.26 J/m²). The work functions of 41 faces, nearly all of elements, were 0.31 eV off, and 0.11 eV too low on average. Works between other compounds, and the distance, are unchecked. About a fifth of the library was added after this comparison: most of its magnets, ordered alloys and semimetals, every crystal of over 24 atoms, and those with Pr, Nd or a noble gas.", "properties": {"work of separation": {"bar": "missed, with an error in a change of 1.18 J/m², against a bar of 0.45 and 1.44 for predicting no change", "least_change_taken_as_resolved": "1.45 J/m²"}, "contact potential": {"bar": "missed, with an error in a change of 0.41 eV, against a bar of 0.30 and 0.82 for predicting no change", "least_change_taken_as_resolved": "0.45 eV"}}}, "warnings": ["Nothing tests how far the two crystals would react in time, or whether this interface could be grown. Other faces, endings or oxygen contents can give very different values."], "substrate": {"formula": "LaTe", "space_group": "Fm-3m", "lattice_lengths_A": [6.466, 6.466, 6.466], "face": "(100)", "cells_in_the_ending": 1, "outer_planes_before_relaxing": "LaTe, LaTe at 3.2 Å", "on_the_relaxed_bare_face": "each element's outermost atom lies at a depth of 0.0 Å for Te and 0.5 Å for La", "bare_work_function_eV": 2.85}, "film": {"formula": "Ni3P", "space_group": "I-4", "lattice_lengths_A": [8.844, 8.844, 4.317], "face": "(110)", "cells_in_the_ending": 1, "outer_planes_before_relaxing": "Ni₂, NiP at 0.4 Å, P at 1.0 Å, Ni at 1.3 Å", "on_the_relaxed_bare_face": "each element's outermost atom lies at a depth of 0.0 Å for Ni and 0.1 Å for P", "note": "The lattice lengths are the unstrained crystal's, and the bare levels the strained film's.", "bare_work_function_eV": 4.89}, "fit": "3 cells of Ni₃P(110) on 4 of LaTe(100), with [1-1-3] along [011], in 83.6 Å² and 128 atoms; the film is strained by +3.4% and −0.1% in the plane and −1.2% along its normal", "values": {"work_of_separation_J_per_m2": 1.85, "shortest_distance_across_A": 2.47, "contact_potential_eV": 2.04}, "standard_errors": {}, "definitions": {"work_of_separation_J_per_m2": "The energy to part the interface into two relaxed slabs, with the film still strained.", "shortest_distance_across_A": "The shortest distance between an atom of the substrate and one of the film.", "contact_potential_eV": "The film's work function less the substrate's, on the bare faces that join."}, "search": ["the learned potential PET-MAD, with D3's dispersion, relaxed 32 placings, and has a work of separation of 1.86 J/m² for this one", "LaTe ends, before relaxing and in one cell of its face, in LaTe, LaTe at 3.2 Å", "Ni₃P ends, before relaxing and in one cell of its face, in Ni₂, NiP at 0.4 Å, P at 1.0 Å, Ni at 1.3 Å"], "other_endings": [], "bonding": "shortest distance across 2.47 Å (Ni–La, the film's atom first); contacts within 1.17 times their covalent radii and 0.7 Å of both atoms' shortest: Ni–La 8.4 per nm² at 2.47–3.16 Å, Ni–Te 2.4 per nm² at 2.60–2.72 Å, P–La 4.8 per nm² at 3.07–3.20 Å", "structure": {"cell_A": [[9.145, 0.0, 0.0], [0.0, 9.145, 0.0], [0.0, 0.0, 38.4]], "symbols": "La Te La Te La Te La Te La Te La Te La Te La Te La Te La Te La Te La Te La Te La Te La Te La Te Ni Ni P Ni P Ni Ni Ni Ni Ni Ni P Ni P Ni Ni Ni Ni P Ni P Ni Ni Ni Ni Ni Ni P Ni P Ni Ni Ni Ni P Ni P Ni Ni Ni Ni Ni Ni P Ni P Ni Ni Ni Ni P Ni P Ni Ni Ni Ni Ni Ni P Ni P Ni Ni Ni Ni P Ni P Ni Ni Ni Ni Ni Ni P Ni P Ni Ni Ni Ni P Ni P Ni Ni Ni Ni Ni Ni P Ni P Ni Ni", "substrate_atoms": 32, "positions_from_the_learned_potential_A": [[2.3, 2.28, 7.94], [0.02, 9.14, 7.53], [0.01, 9.14, 10.86], [2.29, 2.28, 11.01], [2.3, 2.28, 14.12], [0.01, 0.02, 14.27], [9.14, 0.02, 17.92], [2.34, 2.27, 17.33], [2.3, 6.85, 7.94], [0.02, 4.56, 7.53], [0.01, 4.57, 10.86], [2.29, 6.85, 11.01], [2.28, 6.86, 14.13], [0.01, 4.56, 14.25], [9.09, 4.42, 18.25], [2.24, 6.85, 17.27], [6.87, 2.28, 7.94], [4.59, 9.14, 7.53], [4.58, 9.14, 10.86], [6.87, 2.28, 11.01], [6.86, 2.29, 14.11], [4.58, 0.0, 14.28], [4.62, 9.14, 17.97], [6.84, 2.28, 17.28], [6.87, 6.85, 7.94], [4.59, 4.56, 7.53], [4.58, 4.57, 10.86], [6.87, 6.85, 11.01], [6.87, 6.87, 14.11], [4.58, 4.57, 14.26], [4.55, 4.62, 17.85], [6.88, 6.85, 17.24], [4.57, 6.24, 30.87], [2.1, 7.32, 30.87], [2.58, 5.21, 30.72], [1.15, 0.62, 30.64], [3.1, 1.72, 30.38], [3.62, 8.77, 29.87], [5.57, 7.0, 28.85], [3.12, 6.43, 28.8], [1.37, 8.15, 28.54], [2.0, 1.46, 28.4], [3.9, 8.62, 27.5], [3.05, 5.06, 27.15], [4.85, 6.27, 26.58], [3.39, 1.44, 26.66], [2.48, 7.06, 26.29], [1.39, 0.36, 26.22], [2.95, 4.91, 24.94], [3.57, 9.03, 24.94], [4.03, 6.89, 24.52], [2.8, 2.27, 24.59], [1.58, 0.46, 24.04], [2.06, 7.42, 23.72], [4.09, 5.48, 22.8], [4.68, 7.94, 22.68], [2.95, 0.56, 22.37], [0.47, 9.12, 22.32], [2.35, 7.12, 21.37], [4.47, 6.57, 20.85], [3.34, 4.68, 20.49], [1.81, 9.12, 20.51], [3.94, 8.65, 20.34], [2.81, 2.01, 19.99], [1.52, 3.19, 30.87], [8.2, 4.27, 30.87], [8.68, 2.17, 30.72], [7.25, 6.72, 30.64], [0.05, 7.82, 30.38], [0.57, 5.72, 29.87], [2.52, 3.95, 28.85], [0.07, 3.38, 28.8], [7.47, 5.1, 28.54], [8.09, 7.55, 28.4], [0.85, 5.57, 27.5], [9.14, 2.01, 27.15], [1.8, 3.22, 26.58], [0.34, 7.54, 26.66], [8.58, 4.01, 26.29], [7.49, 6.45, 26.22], [9.02, 1.85, 24.93], [0.5, 5.97, 24.95], [0.97, 3.85, 24.54], [8.88, 8.35, 24.6], [7.65, 6.54, 24.05], [8.16, 4.36, 23.66], [0.99, 2.46, 22.82], [1.65, 4.89, 22.71], [9.08, 6.63, 22.47], [6.52, 6.07, 22.33], [8.36, 3.95, 21.25], [1.43, 3.54, 20.93], [0.25, 1.64, 20.48], [7.91, 6.04, 20.63], [0.91, 5.6, 20.4], [8.94, 8.0, 20.34], [7.62, 0.14, 30.87], [5.15, 1.22, 30.87], [5.63, 8.26, 30.72], [4.2, 3.67, 30.64], [6.14, 4.77, 30.38], [6.67, 2.67, 29.87], [8.62, 0.9, 28.85], [6.17, 0.33, 28.8], [4.42, 2.05, 28.54], [5.05, 4.51, 28.4], [6.95, 2.53, 27.5], [6.1, 8.11, 27.15], [7.89, 0.17, 26.58], [6.43, 4.49, 26.66], [5.53, 0.97, 26.29], [4.44, 3.41, 26.22], [6.0, 7.96, 24.92], [6.6, 2.92, 24.92], [7.08, 0.79, 24.48], [5.83, 5.29, 24.61], [4.6, 3.51, 23.98], [5.11, 1.31, 23.68], [7.14, 8.54, 22.75], [7.72, 1.82, 22.59], [6.01, 3.51, 22.34], [3.5, 2.93, 22.23], [5.42, 1.03, 21.31], [7.47, 0.5, 20.77], [6.38, 7.69, 20.39], [4.86, 2.96, 20.45], [6.93, 2.47, 19.86], [5.93, 4.95, 20.27]], "relaxed_positions_A": [[2.3, 2.28, 7.94], [0.02, 9.14, 7.53], [0.01, 9.14, 10.86], [2.29, 2.28, 11.01], [2.3, 2.26, 14.13], [0.01, -0.02, 14.29], [9.13, -0.1, 17.93], [2.31, 2.2, 17.34], [2.3, 6.85, 7.94], [0.02, 4.56, 7.53], [0.01, 4.57, 10.86], [2.29, 6.85, 11.01], [2.29, 6.83, 14.14], [0.01, 4.54, 14.28], [9.09, 4.39, 18.23], [2.26, 6.77, 17.3], [6.87, 2.28, 7.94], [4.59, 9.14, 7.53], [4.58, 9.14, 10.86], [6.87, 2.28, 11.01], [6.87, 2.26, 14.13], [4.58, -0.02, 14.29], [4.59, 9.05, 18.02], [6.85, 2.19, 17.32], [6.87, 6.85, 7.94], [4.59, 4.56, 7.53], [4.58, 4.57, 10.86], [6.87, 6.85, 11.01], [6.87, 6.84, 14.11], [4.58, 4.55, 14.27], [4.56, 4.5, 17.82], [6.86, 6.77, 17.23], [4.58, 6.25, 30.92], [2.11, 7.33, 30.91], [2.59, 5.23, 30.76], [1.16, 0.64, 30.68], [3.1, 1.74, 30.42], [3.63, 8.78, 29.91], [5.58, 7.01, 28.89], [3.13, 6.44, 28.84], [1.38, 8.16, 28.58], [2.01, 1.47, 28.44], [3.91, 8.64, 27.54], [3.06, 5.08, 27.2], [4.86, 6.28, 26.62], [3.4, 1.46, 26.7], [2.49, 7.08, 26.33], [1.4, 0.37, 26.26], [2.96, 4.93, 24.96], [3.58, 9.04, 24.97], [4.06, 6.9, 24.55], [2.8, 2.27, 24.62], [1.59, 0.45, 24.08], [2.09, 7.41, 23.74], [4.1, 5.5, 22.83], [4.68, 7.98, 22.71], [2.95, 0.59, 22.41], [0.48, 9.14, 22.37], [2.34, 7.15, 21.37], [4.45, 6.6, 20.89], [3.31, 4.71, 20.52], [1.8, 9.18, 20.56], [3.93, 8.69, 20.37], [2.83, 2.06, 20.01], [1.53, 3.21, 30.92], [8.21, 4.29, 30.91], [8.69, 2.18, 30.76], [7.26, 6.74, 30.68], [0.06, 7.84, 30.42], [0.58, 5.74, 29.91], [2.53, 3.96, 28.89], [0.08, 3.4, 28.84], [7.48, 5.12, 28.58], [8.1, 7.57, 28.44], [0.86, 5.59, 27.54], [9.15, 2.03, 27.2], [1.81, 3.23, 26.62], [0.35, 7.56, 26.7], [8.59, 4.03, 26.33], [7.5, 6.47, 26.26], [9.04, 1.87, 24.96], [0.52, 5.98, 24.98], [1.0, 3.86, 24.56], [8.87, 8.34, 24.63], [7.67, 6.51, 24.09], [8.18, 4.33, 23.69], [1.02, 2.47, 22.84], [1.65, 4.92, 22.72], [9.07, 6.66, 22.49], [6.53, 6.09, 22.36], [8.36, 3.98, 21.28], [1.41, 3.56, 20.94], [0.24, 1.66, 20.52], [7.9, 6.08, 20.63], [0.88, 5.63, 20.39], [8.9, 8.05, 20.39], [7.63, 0.16, 30.92], [5.16, 1.24, 30.91], [5.64, 8.28, 30.76], [4.21, 3.69, 30.68], [6.15, 4.79, 30.42], [6.68, 2.69, 29.91], [8.63, 0.92, 28.89], [6.18, 0.35, 28.84], [4.43, 2.07, 28.58], [5.06, 4.52, 28.44], [6.96, 2.54, 27.54], [6.11, 8.13, 27.2], [7.9, 0.19, 26.62], [6.44, 4.51, 26.7], [5.54, 0.98, 26.33], [4.45, 3.42, 26.26], [6.02, 7.97, 24.94], [6.61, 2.93, 24.95], [7.1, 0.8, 24.52], [5.84, 5.29, 24.64], [4.61, 3.5, 24.02], [5.13, 1.31, 23.71], [7.15, 8.57, 22.78], [7.71, 1.86, 22.64], [6.0, 3.55, 22.36], [3.5, 2.94, 22.26], [5.4, 1.07, 21.35], [7.45, 0.55, 20.81], [6.36, 7.74, 20.48], [4.85, 3.03, 20.49], [6.92, 2.53, 19.9], [5.91, 5.02, 20.28]], "largest_force_eV_per_A": 0.036}, "run_times": ["structure search with the learned potential PET-MAD and D3 (128 atoms): 200 s on 16 vCPUs (AMD EPYC).", "r²SCAN+rVV10 relaxation of a slab in our DFT code, 3 runs (32 to 128 atoms): 21 to 543 s each on 16 vCPUs (AMD EPYC, Intel Xeon).", "r²SCAN+rVV10 single point of a slab in our DFT code, 3 runs (32 to 128 atoms): 19 to 635 s each on 16 vCPUs (AMD EPYC, Intel Xeon)."]}